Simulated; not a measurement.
{"material": "amorphous Si₆₆La₂₉P₅ oxide", "family": "silicate glasses and oxynitrides", "design": {"base": "Si", "second": "P", "second_percent": 5, "third": "La", "third_percent": 29, "fourth": null, "fourth_percent": 0, "nitrogen": 0}, "nominal_atomic_percent": {"La": 10.07, "O": 65.28, "P": 1.74, "Si": 22.92}, "method": "One cell of this glass, which learned potentials quenched from the melt and DFT then relaxed. One cell's values scatter about the glass's. Springs kept the hot anions from pairing. So fast a quench leaves more disorder than a real glass has, and the composition may really crystallise or unmix. VASP then calculated the cells in r²SCAN+rVV10 at one k-point, without spin. A cell counts as relaxed if no force is over 0.15 eV/Å. A learned potential proposes how the ions follow a strain or a field, and directions in which it slides are pinned. That can leave one cell's modulus a fifth too high. The moduli are Voigt's averages, an upper bound. Neighbours are counted within 1.32 times the cation's usual distance to its three nearest anions, and their means are over the cations. The mean bond length averages each kind of bond's median. The formation energy is from the elements' crystals and molecules, whose runs had their own cutoff and k-meshes, with no correction. The electrons' responses are plain r²SCAN's. The spectrum is of independent electrons on a finer mesh, with the empty bands raised by HSE06's shift. Tauc's line is fitted where α is 30,000 to 200,000 per cm, and no gap is given where it ends well below the cells' lowest transitions. The index is at 633 nm, from ε∞ in a finite field, with that spectrum's dispersion.", "check_against_measurements": {"summary": "Against measurements on dense films and bulk glasses of oxides and oxynitrides, this method's mean error, and its root-mean-square error in a change, were: density 1% low and 5% (45 cases); Young's modulus 18% low and 21% (29 cases); index 1% high and 3% (34 cases); dielectric constant κ 3% low and 37% (76 cases); Tauc gap 13% low and 23% (31 cases, and 1 with no value). Over amorphous materials of all sorts, they were 1% high and 2% for 50 bond lengths, and 1% high and 13% for 53 coordination numbers. No formation energy or thermal conductivity was compared.", "properties": {"density": {"bar": "met", "least_change_taken_as_resolved": "12%"}, "Young's modulus": {"bar": "missed, with an error in a change of 21% (23% among films), against a bar of 11% and 64% for predicting no change", "least_change_taken_as_resolved": "26%"}, "refractive index": {"bar": "missed, with an error in a change of 4.1% among films, against a bar of 3.5% and 19% for predicting no change", "least_change_taken_as_resolved": "7%"}, "dielectric constant κ": {"bar": "missed, with an error in a change of 37% (45% among films), against a bar of 15% and 90% for predicting no change", "least_change_taken_as_resolved": "57%"}, "Tauc gap": {"bar": "missed, with an error in a change of 23%, against a bar of 9% and 39% for predicting no change", "least_change_taken_as_resolved": "26%"}, "mean bond length": {"bar": "missed, with an error in a change of 2.7% among films, against a bar of 2% and 22% for predicting no change", "least_change_taken_as_resolved": "4%"}, "mean coordination number": {"bar": "missed, with an error in a change of 13% (15% among films), against a bar of 10% and 69% for predicting no change", "least_change_taken_as_resolved": "17%"}}}, "atoms_in_the_cell": {"La": 10, "O": 66, "P": 2, "Si": 23}, "density_g_per_cm3": 3.544, "mean_coordination": 4.771, "mean_bond_length_angstrom": 1.969, "formation_energy_ev_per_atom": -3.175, "static_dielectric_constant": 10.023, "refractive_index": 1.649, "tauc_gap_ev": 6.469, "electronic_dielectric_constant": 2.679, "hse06_gap_between_levels_at_gamma_ev": 5.82, "failures": ["It gave no elastic constants. They came out unstable, which this method's noise can cause."], "structure_from_the_learned_potential": {"cubic_cell_side_angstrom": 11.345, "positions_angstrom": {"La": [[2.681, 1.362, 8.333], [0.002, 4.935, 5.696], [6.077, 8.007, 5.474], [6.472, 6.726, 9.391], [6.069, 0.962, 6.616], [2.775, 7.051, 4.278], [5.531, 9.506, 1.605], [4.741, 4.473, 6.251], [11.083, 0.85, 6.117], [4.276, 1.755, 0.683]], "O": [[9.16, 5.633, 4.07], [1.476, 5.449, 0.489], [1.386, 2.514, 5.693], [3.558, 6.116, 1.889], [1.814, 5.86, 6.779], [7.441, 3.698, 3.785], [9.016, 2.556, 8.11], [8.877, 4.056, 6.037], [1.04, 3.229, 3.32], [9.824, 6.384, 6.866], [11.168, 0.65, 11.137], [5.402, 8.588, 7.949], [10.539, 3.083, 10.193], [5.103, 11.092, 8.45], [5.002, 0.001, 4.898], [2.516, 0.579, 10.774], [8.943, 7.627, 2.263], [4.29, 2.716, 9.818], [8.234, 1.137, 2.587], [0.847, 8.604, 9.492], [5.067, 5.084, 8.602], [6.836, 5.698, 5.436], [6.718, 3.144, 6.947], [10.785, 5.711, 2.132], [5.497, 9.315, 10.298], [9.356, 8.532, 4.664], [6.443, 0.307, 0.713], [7.161, 9.272, 3.376], [1.45, 1.175, 1.743], [3.064, 3.501, 1.35], [2.555, 4.343, 8.805], [2.386, 11.168, 4.258], [5.286, 7.386, 3.253], [1.797, 11.113, 6.817], [8.714, 1.537, 0.006], [7.835, 5.041, 8.501], [5.717, 4.916, 2.254], [0.113, 1.464, 8.31], [7.884, 7.922, 7.464], [9.539, 10.264, 2.767], [8.934, 0.346, 5.077], [2.866, 6.971, 8.955], [2.918, 8.919, 5.581], [4.296, 0.15, 2.373], [1.222, 10.066, 0.911], [1.144, 7.659, 1.936], [2.773, 8.254, 11.246], [11.166, 3.966, 7.685], [3.981, 5.155, 10.905], [6.8, 2.808, 1.306], [5.853, 7.127, 0.672], [10.759, 1.159, 3.499], [0.369, 9.881, 5.128], [3.308, 9.57, 9.023], [10.307, 8.768, 6.95], [0.47, 6.057, 9.114], [3.519, 2.098, 3.947], [10.647, 2.688, 1.396], [4.204, 2.148, 6.883], [0.338, 7.264, 4.918], [9.685, 7.678, 9.083], [3.312, 8.97, 2.36], [4.432, 6.667, 5.805], [2.825, 4.529, 4.648], [8.255, 5.086, 1.678], [10.853, 7.144, 11.294]], "P": [[4.91, 9.655, 8.937], [9.366, 7.633, 7.526]], "Si": [[2.272, 3.036, 4.429], [7.568, 1.335, 1.13], [2.994, 4.987, 0.854], [8.083, 3.793, 7.524], [10.59, 2.809, 8.591], [3.837, 0.468, 3.885], [7.083, 4.1, 2.245], [9.29, 0.362, 3.52], [10.827, 8.524, 5.357], [1.28, 0.247, 0.396], [10.262, 1.984, 11.327], [4.036, 4.268, 9.543], [0.414, 6.473, 1.109], [9.26, 6.059, 2.501], [8.712, 8.941, 3.23], [2.45, 8.35, 9.671], [8.003, 4.79, 4.88], [5.193, 6.432, 1.963], [2.008, 10.196, 5.503], [11.156, 7.37, 9.735], [1.885, 5.783, 8.349], [2.148, 8.808, 1.313], [0.324, 2.07, 2.48]]}}, "structure_relaxed_by_dft": {"cubic_cell_side_angstrom": 11.389, "positions_angstrom": {"La": [[2.551, 1.453, 8.401], [0.018, 4.964, 5.759], [6.101, 8.069, 5.528], [6.363, 6.71, 9.53], [5.991, 1.064, 6.828], [2.822, 7.135, 4.24], [5.564, 9.581, 1.679], [4.673, 4.535, 6.227], [11.193, 0.822, 6.034], [4.249, 1.698, 0.675]], "O": [[9.239, 5.631, 4.086], [1.537, 5.458, 0.486], [1.366, 2.586, 5.643], [3.614, 6.15, 1.88], [1.932, 5.676, 6.848], [7.488, 3.726, 3.835], [8.919, 2.648, 8.21], [8.867, 4.124, 6.113], [1.057, 3.218, 3.243], [9.841, 6.422, 6.865], [11.153, 0.61, 11.182], [5.456, 8.627, 8.172], [10.594, 3.033, 10.19], [5.038, 11.131, 8.574], [5.046, 0.136, 5.009], [2.461, 0.579, 10.748], [8.988, 7.607, 2.265], [4.319, 2.693, 9.891], [8.302, 1.13, 2.585], [0.817, 8.586, 9.481], [5.002, 5.062, 8.593], [6.873, 5.792, 5.418], [6.667, 3.261, 6.976], [10.852, 5.702, 2.109], [5.348, 9.455, 10.503], [9.56, 8.551, 4.615], [6.455, 0.324, 0.75], [7.253, 9.246, 3.461], [1.478, 1.154, 1.677], [3.155, 3.517, 1.341], [2.495, 4.289, 9.007], [2.434, 11.31, 4.326], [5.287, 7.479, 3.259], [1.888, 11.172, 6.87], [8.707, 1.572, 0.001], [7.793, 5.147, 8.561], [5.789, 4.991, 2.322], [11.323, 1.381, 8.261], [7.948, 8.058, 7.375], [9.572, 10.264, 2.684], [9.102, 0.261, 5.038], [2.844, 6.93, 8.998], [3.111, 9.034, 5.546], [4.358, 0.188, 2.464], [1.214, 10.074, 0.842], [1.133, 7.673, 1.918], [2.724, 8.199, 11.268], [11.193, 3.887, 7.689], [4.075, 5.173, 10.947], [6.804, 2.823, 1.369], [5.909, 7.164, 0.686], [10.848, 1.107, 3.421], [0.51, 9.886, 5.164], [3.271, 9.542, 9.059], [10.411, 8.788, 6.954], [0.423, 6.042, 9.075], [3.562, 2.193, 3.989], [10.697, 2.679, 1.356], [4.124, 2.239, 7.001], [0.473, 7.271, 5.019], [9.701, 7.7, 9.065], [3.305, 9.035, 2.308], [4.439, 6.711, 5.801], [2.768, 4.626, 4.564], [8.326, 5.049, 1.694], [10.904, 7.1, 11.291]], "P": [[4.857, 9.706, 9.091], [9.401, 7.689, 7.502]], "Si": [[2.262, 3.108, 4.379], [7.584, 1.362, 1.153], [3.063, 5.01, 0.848], [8.036, 3.894, 7.58], [10.529, 2.767, 8.585], [3.894, 0.565, 3.963], [7.123, 4.117, 2.295], [9.377, 0.311, 3.465], [10.982, 8.546, 5.387], [1.243, 0.214, 0.344], [10.27, 1.971, 11.346], [4.042, 4.241, 9.601], [0.433, 6.465, 1.079], [9.33, 6.04, 2.507], [8.805, 8.93, 3.234], [2.412, 8.32, 9.692], [8.042, 4.849, 4.913], [5.242, 6.487, 1.989], [2.134, 10.27, 5.548], [11.16, 7.355, 9.722], [1.881, 5.713, 8.423], [2.135, 8.816, 1.272], [0.347, 2.051, 2.416]]}}, "run_times": ["melt and quench on the learned potential PET-MAD-S 1.6 (with VASP's single points, to correct its pressure), 6 runs (101 to 103 atoms): 6,015 to 8,345 s each on 4 vCPUs (AMD EPYC).", "r²SCAN+rVV10 relaxation in VASP, 6 runs (101 to 103 atoms): 482 to 2,238 s each on 16 vCPUs (AMD EPYC, Intel Xeon).", "r²SCAN response to a field in VASP, 4 runs (101 to 103 atoms): 1,667 to 2,395 s each on 16 vCPUs (AMD EPYC).", "r²SCAN response to a field in VASP (again, by damped steps, as the Born charges had missed their sum rule), 3 runs (101 atoms): 2,542 to 3,536 s each on 16 vCPUs (AMD EPYC).", "r²SCAN+rVV10 force constants in VASP, 4 runs (101 to 103 atoms): 726 to 1,061 s each on 16 vCPUs (AMD EPYC, Intel Xeon).", "r²SCAN+rVV10 elastic constants in VASP, with no result, 2 runs: 1,234 to 1,303 s each on 16 vCPUs (AMD EPYC, Intel Xeon).", "HSE06 levels in VASP, 4 runs (101 to 103 atoms): 202 to 651 s each on 16 vCPUs (AMD EPYC, Intel Xeon).", "r²SCAN optical spectrum in VASP, 4 runs (101 to 103 atoms): 839 to 1,966 s each on 16 vCPUs (AMD EPYC).", "r²SCAN+rVV10 elastic constants in VASP, 4 runs (101 to 103 atoms): 1,314 to 1,763 s each on 16 vCPUs (AMD EPYC, Intel Xeon)."]}